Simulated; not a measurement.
{"formula": "C26H20CoN10S2", "space_group": "C2/m", "property": "band gap", "method": {"name": "HSE06, without phonons or spin–orbit coupling", "program": "dft", "known_error": "In our tests on 44 magnetic insulators of 3d metals, HSE06 missed the measured gap, mostly an edge of absorption, by 0.7 eV on average, and was usually too wide."}, "notes": ["Whether the gap is direct is judged in the zone of the magnetic cell, which is twice as large as the crystal's primitive cell and folds its bands.", "HSE06 can open a false gap in a magnetic chalcogenide, pnictide or intermetallic compound of V, Cr, Fe, Co or Ni that is really a metal, or make a real gap far too wide: in one of our tests three times the measured one.", "Excitations within a partly filled d shell can absorb light far below this gap.", "The remaining notes are on the crystal's structure and ground state.", "r²SCAN+rVV10 can choose the wrong magnetic order, or give one to a crystal that really has none."], "values": {"band_gap_eV": 3.62, "gap_type": "direct", "least_direct_gap_eV": 3.62}, "structure": {"cell": {"a": 7.118, "b": 17.105, "c": 10.418, "beta": 107.76}, "sites": [["Co", "2a", 0, 0, 0], ["C", "4h", 0, 0.1614, 0.5], ["C", "4h", 0, 0.3246, 0.5], ["C", "4i", 0.2151, 0, 0.7651], ["C", "8j", 0.074, 0.283, 0.6192], ["C", "8j", 0.0778, 0.2017, 0.6201], ["C", "8j", 0.1109, 0.3052, 0.8611], ["C", "8j", 0.2098, 0.3594, 0.953], ["C", "8j", 0.2347, 0.1116, 0.2334], ["N", "4i", 0.1281, 0, 0.845], ["N", "8j", 0.1476, 0.3241, 0.7423], ["N", "8j", 0.1931, 0.0898, 0.1065], ["H", "4h", 0, 0.098, 0.5], ["H", "4h", 0, 0.3878, 0.5], ["H", "8j", 0.0182, 0.2564, 0.8673], ["H", "8j", 0.1433, 0.1701, 0.7132], ["H", "8j", 0.1812, 0.0845, 0.3089], ["H", "8j", 0.2153, 0.3666, 0.0567], ["S", "4i", 0.3336, 0, 0.6543]], "relaxed_in": "r²SCAN+rVV10", "starting_structure": "a measured one from the Crystallography Open Database"}, "ground_state": {"method": "r²SCAN+rVV10", "program": "dft", "energy_above_hull_meV_per_atom": 224, "band_gap_eV": 1.52, "magnetic_order": "antiferromagnetic", "kind_of_order_is_decided_in_this_method": false}, "notes_on_the_results": {"notes": ["The remaining notes are on the crystal's structure and ground state.", "Its volume ends 5% smaller than in the measured structure from which it began. The calculation leaves out thermal and zero-point expansion."]}, "run_times": {"this_property": ["HSE06 single point with band energies (118 atoms, 5 k-points, bands at 7 k-points, spin-polarised): 4.0 min on 32 vCPUs (AMD EPYC)."]}}